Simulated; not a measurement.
{"material": "amorphous SiO₂/largely crystalline HfO₂ with an oxide layer of 50% Gd and 50% Y", "family": "dipole layers between amorphous silica and largely crystalline hafnia", "design": {"dopant": "Y", "codopant": "Gd", "share": 50}, "added_cations_1e14_per_cm2": {"Gd": 3.63, "Y": 3.63}, "method": "Learned potentials made this structure. NEP89 quenched the two films, and PET-MAD relaxed them, and then, with every mass set to 25 u, melted the middle of the stack at 5000 K, held it at 3200 K for 4.5 ps, cooled it to 1400 K in 9 ps and then to 100 K, and relaxed it. r²SCAN in VASP at 420 eV (PAW, Γ point, dipole correction) then relaxed it for up to 12 steps, towards 0.12 eV/Å. Atoms tagged 0 stayed where the potentials put them, and those tagged 2 moved as one body. A threshold shift is the vacuum step of a blank, which is the same stack with a layer of HfO₂, less this stack's. The learned potential is poor for open 4f shells, so it melted Y in place of Gd, and only the DFT relaxation tells the two apart. There Gd is trivalent, with its 4f electrons held in the core, so their levels are left out of the gap. Our DFT code has no PAW file of Eu, Gd or Yb with 4f in the core, so VASP calculated these cells. The undoped ones are our DFT code's.", "check_against_measurements": "This method missed its check: for six elements, differences between mean shifts were 0.32 V off, where 0.25 was allowed and predicting no change gives 0.44. That supports a large change's direction, and not its size. The other quantities are unchecked. Measured with Gd alone, in other stacks: about −0.35 V from a cap of unknown dose, though +0.11 V without the gate's silicon overlayer (Caraveo-Frescas et al., Applied Physics Letters, 2012). Measured with Y alone, in other stacks: −0.14 V for 0.1 nm of its oxide, and −0.22 V for 0.7 nm (Zheng et al., IEEE Transactions on Electron Devices, 2022).", "limits": "There is no silicon channel, gate metal or fixed charge, and the layer was put at the interface by hand. The potentials have no explicit long-range electrostatics. PET-MAD's energies favour large dipoles more than r²SCAN's do, so it probably exaggerates differences between layers. The slab's free faces can set its gap. The melt's height is fixed by an assumed volume for each oxide, which the added thickness mostly repeats.", "note": "This is one small glass. Its step scatters from glass to glass by 0.6 to 1.2 V, depending on the layer, so only the mean of many is a prediction. A state's shares are of its weight inside VASP's PAW spheres, and another division would give other shares.", "zero_of_the_shifts": "The blank only adds HfO₂ to HfO₂, which should shift nothing, yet its vacuum step lies 0.26 ± 0.05 V from that of the stack with no layer, for an unknown cause. So the zero of these shifts is unsure by about that much, and those from the blank were mostly more negative than the measured ones.", "threshold_shift_of_all_cells_V": {"mean": -0.5, "standard_error": 0.072, "cells": 128, "mean_from_the_stack_with_no_layer": -0.236}, "r2SCAN": {"vacuum_step_hafnia_less_silica_eV": -0.889, "slab_gap_eV": 4.383, "highest_filled_state_shares": {"Si": 0.0, "O": 0.89, "Hf": 0.07, "Y": 0.0, "Gd": 0.04}, "lowest_empty_state_shares": {"Si": 0.0, "O": 0.14, "Hf": 0.86, "Y": 0.0, "Gd": 0.0}, "threshold_shift_V": -0.073, "largest_force_left_eV_per_angstrom": 0.065, "dopants": {"Gd": {"effective_coordination_number": 6.29, "oxygen_bond_angstrom": 2.292, "share_of_its_oxygens_on_Si": 0.33, "share_of_its_oxygens_on_Hf": 0.79}, "Y": {"effective_coordination_number": 4.97, "oxygen_bond_angstrom": 2.264, "share_of_its_oxygens_on_Si": 0.47, "share_of_its_oxygens_on_Hf": 0.47}}, "Si_O_Si_bridges": 40, "oxygens_on_one_Si": 16, "O_O_bonds": 0}, "structure_from_the_learned_potentials": {"cell_angstrom": [10.5, 10.5, 29.0], "elements": "Si O Si O O Si Si O Si O O O O Si O Si O O O O Si O Si O O Si Si Si O O O O Si O O Si O O O Si O O O Si O Si O O O O O O O Si Si O O O O O O O Si Si Si O Si O O Si O O Hf Hf Hf Hf Hf O O O Hf Hf O Hf Hf O O O O O O Hf O O O O O O Hf Hf O Hf O O O O O O Hf O O O Hf O Hf O Hf Hf O O O O O Hf O Hf O O O O O Hf Hf O Hf Hf O O O O O O O O Y Gd Y O Y O O Gd O Gd Gd O O Y O O O O O O", "tags": "11110010100100000000010111100001010100101010001010110011000111111111001122212222211122112112121211111212111212122212112122121212122112212111212211111111111111111111", "positions_angstrom": [[7.813, 5.077, 8.834], [6.709, 2.804, 12.413], [10.43, 9.426, 13.327], [1.564, 3.332, 17.986], [0.617, 8.298, 5.677], [5.634, 7.336, 8.358], [7.354, 4.211, 11.936], [6.863, 6.361, 8.807], [10.146, 7.916, 10.97], [8.092, 10.269, 7.754], [0.619, 5.64, 5.813], [5.084, 7.904, 9.784], [3.835, 1.949, 5.187], [0.667, 4.243, 6.643], [4.625, 6.351, 7.532], [8.202, 0.136, 6.159], [4.425, 3.103, 7.428], [7.179, 9.641, 5.347], [0.771, 4.534, 8.241], [8.822, 2.155, 8.388], [4.677, 1.736, 8.267], [7.811, 4.329, 10.288], [8.435, 2.931, 7.021], [2.516, 8.655, 9.502], [6.426, 5.524, 12.156], [4.622, 3.304, 16.444], [3.247, 1.059, 10.685], [1.352, 7.004, 6.273], [7.817, 1.752, 6.036], [5.42, 7.312, 5.186], [9.778, 3.491, 6.321], [10.495, 9.165, 10.03], [3.579, 0.453, 5.83], [8.716, 4.394, 12.896], [2.006, 3.444, 6.21], [3.815, 8.711, 10.452], [9.753, 10.49, 5.679], [1.272, 7.04, 7.907], [3.751, 8.039, 11.916], [5.799, 8.831, 5.752], [4.246, 10.25, 10.62], [2.869, 7.014, 5.724], [3.2, 1.594, 12.165], [7.788, 0.97, 8.802], [6.238, 1.427, 8.591], [0.658, 9.84, 6.175], [9.197, 5.849, 8.408], [2.009, 0.063, 5.62], [0.204, 6.542, 10.306], [0.725, 9.852, 7.784], [8.014, 0.355, 10.288], [6.798, 9.787, 12.455], [3.978, 0.544, 7.408], [3.627, 3.347, 6.033], [2.612, 4.678, 18.002], [1.804, 0.583, 10.022], [5.976, 8.555, 7.345], [4.214, 4.76, 5.434], [7.401, 4.099, 7.544], [0.417, 8.157, 12.395], [8.522, 8.241, 11.242], [3.917, 2.078, 9.643], [8.97, 4.837, 14.433], [0.265, 6.009, 8.75], [8.144, 9.883, 11.574], [4.465, 2.5, 15.048], [1.3, 9.734, 9.282], [10.179, 5.896, 14.709], [4.566, 9.791, 5.269], [4.319, 6.324, 5.929], [9.42, 10.368, 12.488], [6.018, 4.103, 16.486], [6.785, 4.424, 22.283], [9.372, 2.671, 23.381], [4.122, 9.674, 23.374], [5.516, 2.444, 19.633], [9.375, 9.671, 23.379], [8.226, 0.925, 23.807], [5.376, 6.172, 21.798], [2.654, 6.173, 21.994], [1.538, 4.424, 22.285], [5.252, 6.168, 19.703], [1.304, 4.516, 20.21], [8.047, 0.834, 17.46], [9.372, 6.17, 23.381], [5.416, 4.427, 23.758], [9.759, 8.825, 14.669], [6.609, 6.245, 18.207], [0.166, 7.926, 23.747], [3.82, 4.845, 19.095], [9.309, 7.837, 19.814], [1.539, 7.925, 22.277], [9.607, 0.891, 16.065], [8.224, 4.424, 23.809], [7.211, 7.903, 16.315], [0.165, 4.42, 23.755], [1.071, 3.02, 14.569], [3.974, 9.816, 17.904], [0.077, 6.2, 19.573], [0.506, 9.815, 16.207], [6.656, 9.705, 18.135], [6.788, 7.919, 22.279], [9.234, 6.294, 17.66], [2.652, 2.676, 21.997], [6.546, 0.837, 20.244], [6.976, 2.322, 18.213], [6.816, 0.58, 15.727], [0.127, 2.666, 21.799], [0.109, 2.976, 19.699], [7.906, 6.17, 21.987], [6.565, 7.963, 20.136], [5.373, 2.682, 21.798], [6.789, 0.924, 22.279], [2.651, 9.675, 21.986], [2.751, 8.029, 18.002], [5.415, 0.926, 23.746], [10.497, 9.573, 19.711], [5.211, 9.721, 19.675], [8.226, 7.917, 23.807], [9.317, 4.562, 19.701], [7.901, 2.676, 21.992], [2.975, 7.928, 23.804], [1.06, 1.048, 20.043], [4.122, 2.676, 23.384], [1.339, 7.859, 20.057], [1.536, 0.924, 22.28], [9.5, 8.816, 17.211], [2.975, 0.922, 23.805], [4.087, 0.949, 19.954], [0.124, 9.675, 21.794], [5.416, 7.924, 23.75], [9.107, 7.217, 15.805], [0.187, 2.609, 16.204], [2.975, 4.427, 23.814], [4.124, 6.175, 23.383], [7.818, 7.96, 18.43], [5.374, 9.67, 21.791], [1.329, 9.66, 18.155], [7.742, 5.854, 14.925], [6.349, 4.344, 20.091], [0.131, 6.169, 21.8], [9.53, 2.548, 18.04], [0.166, 0.919, 23.753], [7.898, 9.671, 21.997], [3.07, 8.492, 14.053], [2.638, 1.055, 18.355], [5.986, 7.547, 12.326], [1.253, 10.131, 13.942], [5.457, 9.405, 16.199], [4.283, 7.411, 16.927], [5.082, 7.576, 14.28], [5.739, 6.195, 15.908], [9.011, 3.712, 15.637], [2.573, 1.58, 14.212], [7.925, 4.308, 17.924], [4.203, 10.266, 14.471], [4.063, 7.864, 19.626], [5.988, 1.246, 13.78], [3.427, 4.486, 16.56], [1.711, 6.068, 18.056], [1.923, 8.36, 15.993], [1.679, 1.044, 16.315], [8.986, 0.081, 19.078], [4.373, 2.405, 17.79]]}, "structure_after_r2SCAN": {"cell_angstrom": [10.5, 10.5, 29.0], "elements": "Si O Si O O Si Si O Si O O O O Si O Si O O O O Si O Si O O Si Si Si O O O O Si O O Si O O O Si O O O Si O Si O O O O O O O Si Si O O O O O O O Si Si Si O Si O O Si O O Hf Hf Hf Hf Hf O O O Hf Hf O Hf Hf O O O O O O Hf O O O O O O Hf Hf O Hf O O O O O O Hf O O O Hf O Hf O Hf Hf O O O O O Hf O Hf O O O O O Hf Hf O Hf Hf O O O O O O O O Y Gd Y O Y O O Gd O Gd Gd O O Y O O O O O O", "tags": "11110010100100000000010111100001010100101010001010110011000111111111001122212222211122112112121211111212111212122212112122121212122112212111212211111111111111111111", "positions_angstrom": [[7.841, 5.105, 8.788], [6.764, 2.864, 12.296], [10.478, 9.473, 13.222], [1.547, 3.509, 17.769], [0.617, 8.298, 5.677], [5.634, 7.336, 8.358], [7.415, 4.273, 11.849], [6.863, 6.361, 8.807], [10.104, 7.901, 10.939], [8.092, 10.269, 7.754], [0.619, 5.64, 5.813], [5.062, 7.9, 9.772], [3.835, 1.949, 5.187], [0.667, 4.243, 6.643], [4.625, 6.351, 7.532], [8.202, 0.136, 6.159], [4.425, 3.103, 7.428], [7.179, 9.641, 5.347], [0.771, 4.534, 8.241], [8.822, 2.155, 8.388], [4.677, 1.736, 8.267], [7.902, 4.366, 10.23], [8.435, 2.931, 7.021], [2.482, 8.637, 9.491], [6.48, 5.577, 12.06], [4.627, 3.452, 16.256], [3.247, 1.045, 10.647], [1.352, 7.004, 6.273], [7.817, 1.752, 6.036], [5.42, 7.312, 5.186], [9.778, 3.491, 6.321], [10.448, 9.133, 9.977], [3.579, 0.453, 5.83], [8.775, 4.47, 12.796], [2.006, 3.444, 6.21], [3.776, 8.693, 10.443], [9.753, 10.49, 5.679], [1.272, 7.04, 7.907], [3.71, 8.042, 11.904], [5.799, 8.831, 5.752], [4.233, 10.233, 10.556], [2.869, 7.014, 5.724], [3.306, 1.638, 12.1], [7.788, 0.97, 8.802], [6.238, 1.427, 8.591], [0.658, 9.84, 6.175], [9.201, 5.883, 8.304], [2.009, 0.063, 5.62], [0.137, 6.514, 10.286], [0.725, 9.852, 7.784], [8.021, 0.371, 10.269], [6.813, 9.871, 12.426], [3.978, 0.544, 7.408], [3.627, 3.347, 6.033], [2.603, 4.845, 17.778], [1.779, 0.557, 10.055], [5.976, 8.555, 7.345], [4.214, 4.76, 5.434], [7.401, 4.099, 7.544], [0.407, 8.163, 12.333], [8.486, 8.262, 11.239], [3.881, 2.081, 9.606], [9.026, 4.971, 14.311], [0.255, 6.01, 8.729], [8.161, 9.929, 11.558], [4.459, 2.631, 14.875], [1.272, 9.72, 9.283], [10.237, 6.024, 14.594], [4.566, 9.791, 5.269], [4.319, 6.324, 5.929], [9.479, 10.423, 12.378], [6.031, 4.229, 16.29], [6.766, 4.575, 22.064], [9.354, 2.822, 23.162], [4.104, 9.824, 23.155], [5.528, 2.581, 19.434], [9.356, 9.821, 23.16], [8.207, 1.075, 23.588], [5.357, 6.322, 21.579], [2.636, 6.324, 21.775], [1.52, 4.575, 22.066], [5.252, 6.298, 19.517], [1.316, 4.664, 19.997], [8.046, 0.987, 17.29], [9.353, 6.32, 23.162], [5.398, 4.577, 23.538], [9.726, 8.95, 14.547], [6.566, 6.427, 18.004], [0.147, 8.076, 23.528], [3.825, 5.025, 18.859], [9.31, 7.98, 19.644], [1.52, 8.075, 22.058], [9.58, 1.028, 15.893], [8.206, 4.575, 23.59], [7.266, 8.042, 16.177], [0.147, 4.57, 23.536], [1.001, 3.141, 14.397], [3.983, 9.959, 17.724], [0.074, 6.354, 19.376], [0.46, 9.966, 16.065], [6.67, 9.855, 17.959], [6.769, 8.069, 22.06], [9.264, 6.45, 17.533], [2.633, 2.826, 21.778], [6.555, 0.978, 20.034], [6.967, 2.457, 18.025], [6.822, 0.759, 15.565], [0.109, 2.817, 21.58], [0.114, 3.133, 19.508], [7.888, 6.32, 21.768], [6.556, 8.112, 19.944], [5.354, 2.832, 21.579], [6.77, 1.074, 22.06], [2.633, 9.825, 21.767], [2.72, 8.204, 17.758], [5.396, 1.076, 23.527], [10.488, 9.709, 19.515], [5.22, 9.868, 19.468], [8.207, 8.067, 23.588], [9.341, 4.7, 19.524], [7.882, 2.826, 21.774], [2.957, 8.078, 23.585], [1.039, 1.194, 19.861], [4.104, 2.826, 23.165], [1.336, 8.006, 19.849], [1.518, 1.074, 22.061], [9.503, 8.958, 17.084], [2.956, 1.073, 23.586], [4.119, 1.089, 19.776], [0.106, 9.826, 21.574], [5.397, 8.075, 23.531], [9.159, 7.345, 15.681], [0.162, 2.74, 16.047], [2.956, 4.578, 23.595], [4.105, 6.325, 23.164], [7.827, 8.125, 18.265], [5.356, 9.82, 21.572], [1.334, 9.808, 17.978], [7.809, 6.015, 14.768], [6.353, 4.485, 19.872], [0.112, 6.32, 21.581], [9.525, 2.653, 17.88], [0.147, 1.069, 23.534], [7.88, 9.822, 21.778], [3.158, 8.484, 14.099], [2.634, 1.209, 18.192], [6.044, 7.606, 12.157], [1.291, 10.188, 13.821], [5.523, 9.556, 16.018], [4.132, 7.674, 16.448], [5.246, 7.745, 14.09], [5.765, 6.345, 15.729], [9.013, 3.879, 15.545], [2.549, 1.688, 14.097], [7.926, 4.46, 17.75], [4.191, 10.354, 14.399], [4.098, 7.962, 19.295], [5.952, 1.347, 13.614], [3.433, 4.64, 16.343], [1.715, 6.233, 17.845], [1.742, 8.431, 15.858], [1.622, 1.184, 16.164], [8.977, 0.197, 18.887], [4.374, 2.576, 17.613]]}, "run_times": ["melt and quench of 2 cells with the learned potential PET-MAD, 64 runs (164 atoms): 1,919 to 4,267 s each on 4 vCPUs (AMD EPYC, Intel Xeon).", "r²SCAN relaxation in VASP, 128 runs (164 atoms): 941 to 3,904 s each on 16 vCPUs (AMD EPYC, Intel Xeon).", "HSE06 single point in VASP, 4 runs (164 atoms): 1,253 to 2,311 s each on 16 vCPUs (AMD EPYC, Intel Xeon)."]}